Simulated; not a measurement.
{"formula": "Cd2ZnSe2S", "space_group": "Cmc2_1", "property": "point defect", "of": {"defect": "interstitial H"}, "method": {"name": "r²SCAN+rVV10 supercell at one k-point, searched from several starting structures in PBEsol, corrected for its size, and set against HSE06's band edges", "program": "VASP 6.6.1, with our DFT code for the band edges and the permittivity, and pydefect 0.10.1 for the correction", "known_error": "Hydrogen's levels were 0.07 eV from measured ones on average in eight semiconductors; formation energies were 0.5 eV off for Schottky and Frenkel pairs, nearly all in halides, and a like calculation of neutral oxygen vacancies was 0.8 eV off."}, "notes": ["Charges from +1 to −1 were calculated, in a supercell of 48 atoms whose images lie 9.8 Å apart. There, at one mean-value k-point, away from Γ, VASP relaxed eleven defect structures with PBEsol, and then, with r²SCAN+rVV10, the best at each charge that the defect held. A relaxation stops, often at its first step in the second functional, once it is predicted to gain under 4 meV more in the first or 8 meV in the second, and that gain is counted. One that runs out of steps may have up to 50 meV left. The size correction (after Kumagai and Oba) uses a static permittivity of 9.2 to 9.8 by axis.", "H₂ is taken as no richer than at 1000 K and 1 bar, and all else is at 0 K. Steam and hydrogen's other gaseous compounds are counted only as solids at 0 K, so in a crystal that hydrogen reduces easily the true formation energy is higher.", "Only its likeliest places were calculated, so a lower one may have been missed. Only the nearest neighbours are listed, so longer bonds may be left out.", "The remaining notes are on the crystal's structure and ground state.", "The gap in r²SCAN+rVV10 is typically 20 to 30% too narrow, by our tests."], "structure": {"cell": {"a": 12.505, "b": 7.166, "c": 6.708}, "sites": [["Cd", "8b", 0.1588, 0.1754, 0], ["Zn", "4a", 0, 0.3515, 0.4833], ["Se", "8b", 0.1557, 0.1793, 0.6059], ["S", "4a", 0, 0.3563, 0.1348]], "relaxed_in": "r²SCAN+rVV10", "starting_structure": "a calculated one from the Alexandria database"}, "values": {"host_band_gap_eV": 2.03, "stable_charges": [1, -1], "transition_levels": [{"charges": "+1/-1", "above_valence_band_eV": 1.62, "below_conduction_band_eV": 0.41}], "formation_energy_with_fermi_level_at_valence_band_top_eV": {"+1": 0.58, "-1": 3.82}, "formation_energy_with_fermi_level_in_mid_gap_eV": 1.6, "growth_for_these_energies": {"favours_the_defect": "most", "chemical_potentials_from_elements_at_0_K_eV": {"H": -0.71}, "in_equilibrium_with": ["H₂ gas at 1000 K and 1 bar"]}}, "ground_state": {"method": "r²SCAN+rVV10", "program": "our DFT code", "energy_above_hull_meV_per_atom": 22, "magnetic_order": "none"}, "notes_on_the_results": {"notes": ["Aligned by the mean electrostatic potential, HSE06's valence-band top lies 0.32 eV below r²SCAN+rVV10's, and its conduction-band bottom 0.25 eV above r²SCAN+rVV10's, whose gap is 1.46 eV with the supercell's settings. Unless it is said below, a deep level stays put while those edges move, so its depth changes by that edge's shift.", "The level (+1/−1) takes more than one electron at once (negative U), and there the charge 0 lies 0.39 eV higher by a hydrogen-like estimate.", "At a charge of +1, it has 1 S at 1.33 Å. At a charge of −1, it has 1 Zn at 1.65 Å and 1 Cd at 2.09 Å, and one Zn atom has moved 1.0 Å towards it."]}, "run_times": {"this_property": ["Our DFT code, r²SCAN single point, 2 runs (12 atoms): 9 s (36 k-points) and 20 s (128 k-points) on 4 vCPUs (AMD EPYC).", "Our DFT code, r²SCAN single point with band energies, 3 runs (12 atoms, 36 k-points): from 10 s (bands at 4 k-points) to 27 s (bands at 57 k-points) on 4 vCPUs (AMD EPYC), summing to 47 s.", "Our DFT code, HSE06 single point (12 atoms, 36 k-points): 69 s on 16 vCPUs (AMD EPYC).", "Our DFT code, r²SCAN single point with band energies (12 atoms, 64 k-points, bands at 4 k-points): 20 s on 4 vCPUs (AMD EPYC).", "Our DFT code, r²SCAN DFPT Γ-point phonons, permittivity and Born charges with their ground state (12 atoms, 72 k-points, 6×6×6 k-mesh for the density and further k-points of its own for the field's response): 2.7 min on 16 vCPUs (AMD EPYC).", "pydefect, finite-size charge corrections, 11 runs: 2 to 3 s each on 4 vCPUs, summing to 26 s.", "Its runs, timed or not, include those on the perfect crystal, and any on an element, but not those behind its hull of competing phases."]}}